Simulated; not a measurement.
{"formula": "BiCu3Cr4O12", "space_group": "Im-3", "property": "magnetic ordering temperature, exchange couplings and magnons", "method": {"name": "r²SCAN linear response, with a classical Monte Carlo", "program": "The DFT code and UppASD 6.0.2"}, "notes": ["The spins are turned slightly, with all the electrons free to relax, and the energy is mapped on E = −Σ J e·e over pairs of unit vectors, so a positive J favours parallel spins.", "The response leaves out the U with which the crystal was relaxed.", "The Curie–Weiss temperature is much rougher than an ordering temperature, and can have the wrong sign where couplings compete.", "A coupling's neighbours are the number of such pairs that an atom of its first site has, on average.", "The values leave out spin–orbit coupling.", "The remaining notes are on the crystal's structure and ground state.", "r²SCAN+U can choose the wrong magnetic order, or give one to a crystal that really has none."], "caution": "Some of these results are doubtful; see the notes after them.", "values": {"curie_temperature_K": 427, "mean_field_temperature_K": 519, "curie_weiss_temperature_K": 519, "model_keeps_the_order": true, "magnon_bandwidth_meV": 231, "spin_wave_stiffness_meV_Å2": 598, "exchange_stiffness_pJ_per_m": 7.4, "mean_spins_with_what_they_induce_μB": {"Cr": 1.5}, "chief_couplings": [{"pair": "Cr–Cr", "distance_Å": 3.65, "neighbours": 6, "J_meV": 13.6}, {"pair": "Cr–Cr", "distance_Å": 5.17, "neighbours": 6, "J_meV": 5.4}, {"pair": "Cr–Cr", "distance_Å": 5.17, "neighbours": 6, "J_meV": 2.2}, {"pair": "Cr–Cr", "distance_Å": 6.33, "neighbours": 6, "J_meV": 1.1}, {"pair": "Cr–Cr", "distance_Å": 6.33, "neighbours": 2, "J_meV": 0.2}, {"pair": "Cr–Cr", "distance_Å": 8.17, "neighbours": 12, "J_meV": -0.33}, {"pair": "Cr–Cr", "distance_Å": 8.17, "neighbours": 12, "J_meV": 0.01}]}, "measured": ["Measured on BiCu3Cr4O12 (A-site-ordered perovskite): Curie temperature 190 K (approximate; ferrimagnetic, with monoclinic structural distortion).", "Measured on BiCu3Cr4O12 (quadruple perovskite): Curie temperature 190 K (approximate, coincides with charge disproportionation)."], "structure": {"cell": {"a": 7.305}, "sites": [["Bi", "2a", 0, 0, 0], ["Cu", "6b", 0, 0.5, 0.5], ["Cr", "8c", 0.25, 0.25, 0.25], ["O", "24g", 0, 0.1804, 0.3015]], "relaxed_in": "r²SCAN+U (U = 3 eV on Cu and 1 eV on Cr)", "starting_structure": "a calculated one from the Alexandria database"}, "ground_state": {"method": "r²SCAN+U", "program": "dft", "energy_above_hull_meV_per_atom": 32, "magnetic_order": "ferrimagnetic"}, "notes_on_the_results": {"notes": ["An oxide or a halide without a gap is often a false metal, whose couplings can be far from the real crystal's.", "In this calculation it is a metal. The moment on Cu (0.58 μB) counts as induced, and not as a spin. Induced moments are by Hirshfeld's partitioning.", "All of one atom's couplings add up to: Cr +134 meV. The model fades them out between 12 and 24 Å, and each sum is of the faded ones, though the chief couplings are given whole.", "In the model this order is stable against every small turn, so no spiral, canting or other order lies lower.", "The magnons are from linear spin-wave theory without anisotropy. The higher magnons would be broadened by the electrons' spin flips.", "The response is on a k-mesh of 512 points, with a smearing of 0.1 eV.", "A metal's distant couplings converge slowly. In our test on 142 metals of up to 16 atoms, by the force theorem, a k-mesh 1.5 times as fine, with the couplings faded out by 36 Å, changed the mean-field temperature by a median 1%. It changed those stiffnesses and magnon speeds that we would give as values by a median 3%, and one in ten by over 14%, and it reversed the order's stability against small turns in 9 of the metals.", "The remaining notes are on the crystal's structure and ground state.", "The ground state's Fermi level lies about 0.9 eV below a gap of about 1.0 eV, with 3 holes between them for every 20 atoms.", "The crystal comes out as a metal with its U, which suits insulators: a U favours moments, and an order of charges or orbitals that would open a gap can be missed."]}, "run_times": {"this_property": ["r²SCAN single point (20 atoms, 5×5×5 k-mesh, spin-polarised, light settings): 18 s on 4 vCPUs (Intel Xeon).", "r²SCAN single point with exchange couplings (20 atoms, 8×8×8 k-mesh, spin-polarised): 10 min on 8 vCPUs (Intel Xeon).", "UppASD, classical Heisenberg Monte Carlo temperature scan with the model's ground state and spin waves (4 spins and 2,424 couplings per cell, supercells of some thousands of spins): 5.3 min on 2 vCPUs (AMD EPYC).", "Together these used 95 vCPU-minutes."]}}